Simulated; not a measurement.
{"formula": "MgZrPd2Sb2", "space_group": "I-42d", "property": "lattice thermal conductivity", "of": {"temperature_K": 600}, "method": {"name": "the phonons' Boltzmann equation with three-phonon, four-phonon and isotope scattering, and wave-like tunnelling between branches, on forces from r²SCAN", "program": "The DFT code, phono3py 4.13 and FourPhonon 1.3, with our own scripts for the force constants", "known_error": "In our test of r²SCAN near 300 K on 44 crystals that are bonded in three dimensions, it lay typically 13% above single crystals' measured values and 50% above polycrystals', and one in ten was off by a factor of 2."}, "notes": ["The crystal is taken as perfectly ordered, and any mixing of its elements on one kind of site, as in a solid solution, would usually lower the conductivity, and greatly if their masses differ widely.", "The conductivity is a mean over directions, for the perfect lattice as it is at 0 K, whether or not that survives to this temperature.", "The force constants were fitted to the forces in 118 randomly displaced supercells, with Born charges found by perturbation theory with r²SCAN.", "The strongest bonds set the cubic forces' share, which says little of a loosely held atom.", "The carriers' medians are weighted by the heat that each mode carries, and that of the free path needn't be the product of the other two. These medians follow whichever modes still carry the heat, so more scattering can raise them.", "Branches are counted from the lowest at each wavevector.", "The phonons' mesh has 810 wavevectors, and a listed mode's share of the heat is that of all its equivalent wavevectors together. The modes nearest Γ also stand for the longer waves that the mesh misses, so their shares, and those of the lowest frequencies, depend on the mesh.", "Tunnelling between branches is in the conductivity, and is left out of the shares of the heat and of the medians.", "Wavevectors q are in the reciprocal axes of the conventional cell.", "The values leave out spin–orbit coupling."], "caution": "The crystal's structure or ground state is in some doubt; see the notes after the results.", "structure": {"cell": {"a": 6.329, "c": 12.722}, "sites": [["Mg", "4a", 0, 0, 0], ["Zr", "4b", 0, 0, 0.5], ["Pd", "8d", 0.2576, 0.25, 0.125], ["Sb", "8c", 0, 0, 0.2469]], "relaxed_in": "r²SCAN", "starting_structure": "a calculated one from the Open Quantum Materials Database"}, "values": {"conductivity_W_per_m_K": 3.9, "conductivity_by_axis_W_per_m_K": {"a": 3.9, "b": 3.9, "c": 3.9}, "isotopically_pure_conductivity_W_per_m_K": 3.9, "conductivity_in_100_nm_grains_W_per_m_K": 2.6, "frequency_below_which_heat_is_carried_in_100_nm_grains_cm-1": {"50%": 59, "90%": 111}, "percent_of_heat_by_the_lowest_three_branches_in_100_nm_grains": 71, "lattice_thermal_diffusivity_mm2_per_s": 2.0, "isochoric_heat_capacity_MJ_per_m3_K": 1.93, "heat_carriers": {"median_free_path_nm": 36, "median_speed_km_per_s": 2.4, "median_lifetime_ps": 12, "percent_of_heat_capacity_that_carries_half_the_heat": 0.94}, "frequency_below_which_heat_is_carried_cm-1": {"50%": 47, "90%": 100}, "percent_of_heat_by_frequency_cm-1": {"0 to 20": 9, "20 to 40": 32, "40 to 60": 26, "60 to 80": 14, "80 to 100": 9, "100 to 120": 5, "120 to 140": 1, "over 140": 4}, "percent_of_heat_by_branch": {"1": 25, "2": 25, "3": 30, "4": 2, "5": 3, "6": 2, "7 to 36": 13}, "modes_that_carry_the_most_heat": [{"branch": 3, "at": "q = (1/9, 0, 0)", "equivalent_wavevectors": 4, "frequency_cm-1": 27, "speed_km_per_s": 4.5, "lifetime_ps": 57, "percent_of_heat": 4.9}, {"branch": 3, "at": "q = (1/9, 0, 1/5)", "equivalent_wavevectors": 8, "frequency_cm-1": 38, "speed_km_per_s": 4.6, "lifetime_ps": 29, "percent_of_heat": 4.2}, {"branch": 3, "at": "q = (0, 0, 1/5)", "equivalent_wavevectors": 2, "frequency_cm-1": 24, "speed_km_per_s": 4.5, "lifetime_ps": 73, "percent_of_heat": 2.7}, {"branch": 2, "at": "q = (1/9, 0, 0)", "equivalent_wavevectors": 4, "frequency_cm-1": 16, "speed_km_per_s": 2.7, "lifetime_ps": 83, "percent_of_heat": 2.6}, {"branch": 3, "at": "q = (1/9, 1/9, 1/5)", "equivalent_wavevectors": 8, "frequency_cm-1": 47, "speed_km_per_s": 4.6, "lifetime_ps": 19, "percent_of_heat": 2.5}, {"branch": 2, "at": "q = (1/9, 0, 1/5)", "equivalent_wavevectors": 8, "frequency_cm-1": 21, "speed_km_per_s": 2.7, "lifetime_ps": 48, "percent_of_heat": 2.3}, {"branch": 1, "at": "q = (1/9, 0, 0)", "equivalent_wavevectors": 4, "frequency_cm-1": 15, "speed_km_per_s": 2.6, "lifetime_ps": 77, "percent_of_heat": 2.2}, {"branch": 3, "at": "q = (1/9, 1/9, 0)", "equivalent_wavevectors": 4, "frequency_cm-1": 39, "speed_km_per_s": 4.6, "lifetime_ps": 29, "percent_of_heat": 2.1}], "heat_capacity_weighted_anharmonic_linewidth_percent_of_frequency": 1.7, "cubic_forces_at_classical_thermal_displacements_percent_of_harmonic": 23, "four_phonon_percent_of_heat_carrying_phonons_scattering": 8, "tunnelling_percent_of_conductivity": 6}, "ground_state": {"method": "r²SCAN", "program": "dft", "energy_above_hull_meV_per_atom": 0, "magnetic_order": "none"}, "notes_on_the_results": {"notes": ["The conductivity would be 9% higher without four-phonon scattering, and unchanged in the relaxation-time approximation.", "Our own correction for the longest sound waves, which phono3py's mesh samples poorly, gives 12% of the conductivity.", "The grains' walls are taken to scatter every phonon. The conductivity in grains includes 0.23 W/(m K) of tunnelling, which was calculated again with the walls' scattering added to the modes' widths.", "Tunnelling isn't calculated again for the mean values without four-phonon scattering and with one isotope of each element, but is held at 0.22 W/(m K).", "By the fitted force constants, the lowest optical mode at Γ is 99 cm⁻¹, moving the atoms mostly perpendicular to c, with 53% of its kinetic energy on Sb and 46% on Pd; and the lowest mode of the waves that double the cell, at q = (1/2, 0, 1/2), is 61 cm⁻¹, with 43% of its kinetic energy on Pd, 37% on Sb and 19% on Zr. A mode can be low because its atoms are heavy, so these shares needn't show which atom is held most loosely.", "A separate calculation of its harmonic spectrum, by frozen waves, found no imaginary mode at its own wavevectors.", "The remaining notes are on the crystal's structure and ground state.", "Without spin–orbit coupling, a narrow gap in r²SCAN of a compound of Sb, Te, Hg or Tl can be too wide as well as too narrow."]}, "run_times": {"this_property": ["Drawing of randomly displaced supercells: 2 s on 4 vCPUs (AMD EPYC).", "r²SCAN single point, 122 runs: from 11 s (36 atoms, 16 k-points) to 1.8 min (60 atoms, 60 k-points) on 16 vCPUs (AMD EPYC), summing to 79 min.", "r²SCAN DFPT permittivity and Born charges with their ground state (12 atoms, 147 k-points, 8×8×8 k-mesh for the density and further k-points of its own for the field's response): 75 s on 16 vCPUs (AMD EPYC).", "phono3py and FourPhonon, phonon Boltzmann transport with three-phonon scattering and randomly sampled four-phonon processes, after a fit of force constants to given forces (12 atoms, 810 three-phonon q-points): 3.6 min on 16 vCPUs (AMD EPYC).", "Together these used 22 vCPU-hours."]}}